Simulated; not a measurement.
{"formula": "NaNbO3", "space_group": "Pna2_1", "property": "lattice thermal conductivity", "of": {"temperature_K": 600}, "method": {"name": "the phonons' Boltzmann equation with three-phonon, four-phonon and isotope scattering, and wave-like tunnelling between branches, on forces from r²SCAN", "program": "The DFT code, phono3py 4.13 and FourPhonon 1.3, with our own scripts for the force constants", "known_error": "In our tests near 300 K, some in PBEsol, crystals that were too anharmonic for this method or had imaginary modes came out at 0.3 to 4 times the measured value."}, "notes": ["The crystal is taken as perfectly ordered, and any mixing of its elements on one kind of site, as in a solid solution, would usually lower the conductivity, and greatly if their masses differ widely.", "An element's sites are numbered in the order in which the structure lists them.", "Wavevectors q are in the reciprocal axes of the conventional cell.", "The remaining notes are on the crystal's structure and ground state.", "The gap in r²SCAN is typically 20 to 30% too narrow, by our tests."], "caution": "Some of these results are doubtful; see the notes after them.", "values": {"conductivity_W_per_m_K": null}, "structure": {"cell": {"a": 5.516, "b": 5.442, "c": 7.889}, "sites": [["Na", "4a", 0.0254, 0.0064, 0], ["Nb", "4a", 0.0085, 0.4973, 0.2492], ["O", "4a", 0.0149, 0.4277, 0.4806], ["O", "4a", 0.2031, 0.7915, 0.2659], ["O", "4a", 0.224, 0.7837, 0.6927]], "relaxed_in": "r²SCAN", "starting_structure": "a calculated one from the Materials Project"}, "ground_state": {"method": "r²SCAN", "program": "dft", "energy_above_hull_meV_per_atom": 0, "magnetic_order": "none"}, "notes_on_the_results": {"notes": ["The conductivity isn't settled, since at 600 K the calculated widths of its phonons are on average 10.5% of their frequencies, and we trust this perturbation theory only up to 8%. The fitted force constants give no imaginary phonon.", "The solution itself came to 2.01 W/(m K), as a mean over directions. That and the figures below may be far off, and count as no values. In our tests, crystals that were too anharmonic mostly came out at 0.4 to 0.9 times their measured conductivities, but CuI at 4 times. The force constants were fitted to the forces in 70 randomly displaced supercells, with Born charges found by perturbation theory with r²SCAN.", "By direction, the solution came to 2.21 W/(m K) along a, 2.29 along b and 1.53 along c.", "The heat capacity is 3.27 MJ/(m³ K). In displacements as large as classical thermal motion's, the cubic forces are 21% of the harmonic ones. The strongest bonds set that figure, which says little of a loosely held atom. Over all the modes, most of which carry little heat, the phonons' widths are on average 10.5% of their frequencies. Four-phonon collisions make 22% of the scattering of those that carry the heat.", "Half of the heat is carried by phonons below 94 cm⁻¹, and nine tenths below 417, in a spectrum that reaches 911. Half is carried by free paths of over 1.5 nm, in modes that hold 2.7% of the heat capacity. Half is carried by phonons that are faster than 2.8 km/s, and half by those that live longer than 0.59 ps. These medians follow whichever modes still carry the heat, so more scattering can raise them.", "By frequency, in steps of 100 cm⁻¹ from zero, the shares of the heat are 55, 18, 10, 6, 3 and 5%, with 4% above 600. By branch, counted from the lowest at each wavevector, the first 6 carry 20, 21, 14, 4, 3 and 2%, and the other 54 together 37%.", "These are the 8 modes with the largest shares of the heat on this mesh of 315 wavevectors, each with its number of equivalent wavevectors, its frequency, speed and lifetime, and their joint share: branch 2 at q = (0, 1/9, 0), ×2, 29 cm⁻¹, 4.2 km/s, 8.6 ps, 3.0%; branch 1 at q = (1/7, 0, 0), ×2, 35 cm⁻¹, 4.0 km/s, 6.4 ps, 2.9%; branch 3 at q = (0, 1/9, 0), ×2, 45 cm⁻¹, 6.3 km/s, 2.6 ps, 2.1%; branch 2 at q = (1/7, 1/9, 0), ×4, 44 cm⁻¹, 3.7 km/s, 3.3 ps, 2.0%; branch 3 at q = (0, 0, 1/5), ×2, 59 cm⁻¹, 6.6 km/s, 1.6 ps, 1.9%; branch 3 at q = (1/7, 0, 0), ×2, 61 cm⁻¹, 6.5 km/s, 1.3 ps, 1.6%; branch 1 at q = (0, 0, 1/5), ×2, 33 cm⁻¹, 3.5 km/s, 4.3 ps, 1.4%; branch 2 at q = (0, 0, 1/5), ×2, 33 cm⁻¹, 3.6 km/s, 4.1 ps, 1.4%. The modes nearest Γ also stand for the longer waves that the mesh misses, so their shares, and those of the lowest frequencies, depend on the mesh. The four-phonon rates are sampled at random, so the lifetime and share of a mode that is scattered mostly that way can be far off.", "It would be 14% higher without four-phonon scattering, the same with one isotope of each element, and 1% lower by relaxation times, which treat every collision as resisting the flow. Tunnelling between modes gives 60% of it, or 1.2 W/(m K), which is left out of the shares of the heat above. Our own correction for the longest sound waves, which phono3py's mesh samples poorly, gives 4% of the conductivity. In grains of 100 nm, whose walls scatter every phonon, it is 1.97 W/(m K), or 98% as much. That includes 1.2 W/(m K) of tunnelling, which was calculated again with the walls' scattering added to the modes' widths. Of the heat in those grains, tunnelling aside, half is carried below 97 cm⁻¹ and nine tenths below 435, and the lowest three branches carry 52%. With tunnelling, the conductivity within such a grain is 2.17 W/(m K) along a, 2.24 along b and 1.50 along c. Tunnelling isn't calculated again for the mean values without four-phonon scattering and with one isotope of each element, but is held at 1.2 W/(m K).", "By the fitted force constants, the lowest optical mode at Γ is 78 cm⁻¹, with 77% of its kinetic energy on Nb and 21% on O (10% on O1); and the lowest mode of the waves that double the cell, at q = (0, 0, 1/2), is 66 cm⁻¹, moving the atoms mostly along b, with 77% of its kinetic energy on Nb, 12% on O and 11% on Na. A mode can be low because its atoms are heavy, so these shares needn't show which atom is held most loosely.", "At 600 K its phonons are strongly damped. Heat then also shifts their frequencies, which is left out, and can change the value by a third or more.", "A separate calculation of its harmonic spectrum, by frozen waves, found no imaginary mode at its own wavevectors."]}, "run_times": {"this_property": ["Drawing of randomly displaced supercells: 2 s on 4 vCPUs (AMD EPYC).", "r²SCAN single point, 68 runs: from 5 s (60 atoms, 2×2×2 k-mesh) to 39 s (100 atoms, 2×2×2 k-mesh) on 16 vCPUs, summing to 16 min.", "r²SCAN single point, 6 runs (60 atoms, 6 k-points): 14 to 15 s each on 4 vCPUs (AMD EPYC), summing to 86 s.", "r²SCAN DFPT permittivity and Born charges with their ground state (20 atoms, 72 k-points, further k-points of its own for the field's response): 1.9 min on 4 vCPUs (Intel Xeon 6975P-C).", "phono3py and FourPhonon, phonon Boltzmann transport with three-phonon scattering and randomly sampled four-phonon processes, after a fit of force constants to given forces (20 atoms, 315 three-phonon q-points): 5.4 min on 16 vCPUs (Intel Xeon).", "Together these used 5.9 vCPU-hours."]}}